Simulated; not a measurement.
{"formula": "Hf8MnCo2", "space_group": "C2/m", "property": "orbital make-up of the electronic states", "method": {"name": "r²SCAN, with Löwdin's projections of the states", "program": "our DFT code", "known_error": "In our tests on 61 crystals, our DFT code and VASP agreed within 0.05 eV on a centre and 1 point on a share nine times in ten, but another choice of orbitals often changes a share by 10 to 60% of itself, and typically moves a centre by 0.1 eV, or by 0.3 for an early metal's d and 0.7 for a metal's p."}, "notes": ["Our DFT code projects the states on free atoms' orbitals, made orthogonal by Löwdin's method, and our own script averages over energy, so counts and shares are approximate.", "A shell's centre is the mean energy of the middle 80% of its filled states, over all its element's atoms, and its marks are the means around their 10% and 90% points. Its count includes its share of the bonds, so a formally empty shell has one too.", "Energies are from the Fermi level, and states are counted down to −12 eV, or −17 for Hf 5d. A shell may have gaps between its marks, so its centre is a mean and needn't be a level. Weight in a distant band can pull a mark far out, and the centre too.", "Densities of states are of both spins, and are converged to about 5%, except beside narrow peaks and in dips. Those at the Fermi level are averaged over about 0.1 eV, so beside a steep edge they take in its tail.", "The rest of the states lies in shells that aren't named, such as most elements' outer s, or in no orbital, as between the atoms. Most metals' empty p shells aren't projected on, so their neighbours' counts and shares take in part of that weight.", "These states are calculated without spin–orbit coupling, which would split Hf 5d.", "The remaining notes are on the crystal's structure and ground state.", "r²SCAN puts the magnetic metals Cr, Fe and Co too low in energy beside many of their compounds, so one that has been made can seem unstable, most of all where that element is among its competing phases."], "values": {"filled_shells": {"Hf 5d": {"electrons_per_atom": 3.1, "centre_eV": -1.96, "lower_mark_eV": -3.7, "upper_mark_eV": -0.4}, "Mn 3d": {"electrons_per_atom": 6.0, "centre_eV": -1.29, "lower_mark_eV": -2.5, "upper_mark_eV": -0.7}, "Co 3d": {"electrons_per_atom": 7.9, "centre_eV": -1.89, "lower_mark_eV": -3.0, "upper_mark_eV": -0.8}}, "states_at_the_fermi_level_per_eV_per_atom": 0.72, "mean_states_per_eV_per_atom_in_ranges_from_the_fermi_level": {"−1.5 to 0 eV": 1.12, "−0.3 to 0 eV": 0.82, "0 to 0.3 eV": 0.58, "0 to 1.5 eV": 0.87}, "shares_at_the_fermi_level_percent": {"Hf 5d": 63, "Co 3d": 14, "Mn 3d": 6, "the rest": 17}, "states_at_the_fermi_level_per_eV_per_atom_of_its_element": {"Hf 5d": 0.62, "Mn 3d": 0.49, "Co 3d": 0.57}}, "structure": {"cell": {"a": 15.167, "b": 4.614, "c": 5.996, "beta": 100.94}, "sites": [["Hf", "4i", 0.0891, 0, 0.4451], ["Hf", "4i", 0.1672, 0, 0.9647], ["Hf", "4i", 0.3073, 0, 0.6774], ["Hf", "4i", 0.4657, 0, 0.2387], ["Mn", "2a", 0, 0, 0], ["Co", "4i", 0.2944, 0, 0.2703]], "relaxed_in": "r²SCAN", "starting_structure": "a calculated one from the Alexandria database"}, "ground_state": {"method": "r²SCAN", "program": "our DFT code", "energy_above_hull_meV_per_atom": 115, "magnetic_order": "none"}, "notes_on_the_results": {"notes": ["Within 1.5 eV of the Fermi level the density of states, per eV and atom and averaged over about 0.1 eV, is highest (1.76) at −1.10 eV. It stays above half of that from −2.88 to −0.48 eV, which reaches beyond those 1.5 eV. Within 1.5 eV of the Fermi level it is lowest (0.31) at +0.40 eV."]}, "run_times": {"this_property": ["Our DFT code, r²SCAN single point with density of states (11 atoms, 384 k-points, 2,475-point k-mesh for the density of states): 4.7 min on 16 vCPUs (Intel Xeon)."]}}